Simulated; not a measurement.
{"material": "Fm-3m Fe₃Al(111) on P6₃/mmc Lu(0001)", "family": "joints between two conductors", "design": {"substrate": "Lu", "film": "Fe3Al", "fit": 1}, "method": "Our DFT code. r²SCAN+rVV10 with PAW at 480 eV and a dipole correction, on two stoichiometric slabs that meet at one interface, in vacuum. Each slab is about 12 Å thick. The learned potential PET-MAD, with D3, thins the strained film, relaxes each slab's far face, and searches the placings of a few stored endings. It moves a magnetic metal, and some other magnets, only as a whole, and those thin as a usual metal does. For up to three pairs of endings, DFT then relaxes up to 6 Å on each side of the interface, with the rest of the film rigid, and the same atoms of each slab alone. The values are those of the pair with the highest work of separation less the cost of its two cuts, which is the potential's less what the bare slabs gain in DFT. The crystals were relaxed once beforehand in VASP's r²SCAN+rVV10, and PET-MAD ranked their faces.", "check_against_measurements": {"summary": "The works were compared with published values for 30 pairs. The 6 pairs of solid elements, whose values rest on estimated surface energies, were 0.27 J/m² off (root mean square), but the 24 of a metal on a carbide, nitride or boride, mostly measured as liquid drops and then raised by 28% (the median by which the solid metals' calculated surface energies exceed their liquids' measured surface tensions), were 1.3 J/m² too high on average, and their differences hardly beat predicting none (1.15 against 1.26 J/m²). The work functions of 41 faces, nearly all of elements, were 0.31 eV off, and 0.11 eV too low on average. Works between other compounds, and the distance, are unchecked. About a fifth of the library was added after this comparison: most of its magnets, ordered alloys and semimetals, every crystal of over 24 atoms, and those with Pr, Nd or a noble gas.", "properties": {"work of separation": {"bar": "missed, with an error in a change of 1.18 J/m², against a bar of 0.45 and 1.44 for predicting no change", "least_change_taken_as_resolved": "1.45 J/m²"}, "contact potential": {"bar": "missed, with an error in a change of 0.41 eV, against a bar of 0.30 and 0.82 for predicting no change", "least_change_taken_as_resolved": "0.45 eV"}}}, "known_limit": "Where our DFT code holds a lanthanide's 4f shell in the core, it uses pslibrary's PAW files with an added f projector. That projector was set by agreement with VASP, so a repeat in VASP isn't wholly independent.", "no_result": "The electrons did not reach self-consistency.", "run_times": ["structure search with the learned potential PET-MAD and D3 (68 atoms): 79 s on 16 vCPUs (AMD EPYC).", "r²SCAN+rVV10 relaxation of a slab in our DFT code, 8 runs (20 to 68 atoms): 47 to 12,769 s each on 16 vCPUs (AMD EPYC).", "a step, with no result, 2 runs: 5,531 to 11,467 s each on 16 vCPUs (AMD EPYC).", "r²SCAN+rVV10 relaxation of a slab in our DFT code, 3 runs (48 atoms): 162 to 754 s each on 16 vCPUs (AMD EPYC).", "r²SCAN+rVV10 single point of a slab in our DFT code (20 atoms): 29 s on 16 vCPUs (AMD EPYC).", "r²SCAN+rVV10 single point of a slab in our DFT code, 3 runs (48 atoms): 60 to 303 s each on 16 vCPUs (AMD EPYC).", "r²SCAN+rVV10 single point of a slab in our DFT code (68 atoms): 581 s on 60 vCPUs (AMD EPYC)."]}